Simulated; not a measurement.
{"formula": "SrCa2Ir", "space_group": "Pnma", "property": "optical response and colour of a metal", "method": {"name": "r²SCAN", "program": "dft", "known_error": "In our tests on 21 metals, its reflectance near 633 nm missed the measured one by 4 percentage points in the median, but by 19 to 28 in copper, TiN and AuAl₂, and in an earlier test by 38 in VN."}, "notes": ["The spectrum is that of independent particles, without local fields or spin–orbit coupling. The free electrons' damping isn't calculated, but taken as 0.1 eV. The transitions between bands are smeared by 0.1 eV, and their lifetimes, which would smooth peaks and dips, are left out.", "A reflectance is a flat surface's at normal incidence, and the colour is that of its mirror reflection in daylight. They and ε are means over polarisations. The film is free-standing and has that mean ε, and the sunlight is AM1.5G. The sphere is far smaller than the wavelength, and a value for a range is a mean over photon energy.", "The lowest plasmon is taken as the first energy at which ε₁ rises through zero with an ε₂ under 2, or under 5 if that zero is sharp. The strongest peak of energy loss can lie far higher."], "values": {"unscreened_plasma_energy_of_free_electrons_eV": 2.36, "least_unscreened_plasma_energy_over_polarisations_eV": 1.86, "polarisation_of_plasmon_and_onset": "along c", "lowest_plasmon_eV": 7.31, "interband_onset_eV": null, "reflectance_percent": {"450 nm": 47, "550 nm": 47, "633 nm": 52, "650 nm": 53}, "permittivity_at_633_nm": {"ε1": -2.9, "ε2": 13}, "interband_ε2": {"0.5 eV": 37, "0.75 eV": 30, "1 eV": 23, "1.25 eV": 21, "1.5 eV": 16, "2 eV": 13, "3 eV": 8.6, "5 eV": 3.1}, "plasmonic_quality_−ε1/ε2_at_633_nm": 0.22, "colour_CIELAB": {"L*": 75, "a*": 2, "b*": 1, "C*": 2}, "sunlight_absorbed_by_an_opaque_piece_percent": 48, "daylight_through_a_10_nm_film_percent": 36, "width_of_hyperbolic_range_eV": 0.0, "absorption_of_a_small_sphere_in_water_um2_per_um3": {"400 to 700 nm": 24, "700 to 1350 nm": 7.3}, "mean_interband_ε2_from_800_to_2500_nm": 24}, "structure": {"cell": {"a": 8.053, "b": 9.397, "c": 6.425}, "sites": [["Sr", "4c", 0.0376, 0.25, 0.1197], ["Ca", "8d", 0.164, 0.0665, 0.6474], ["Ir", "4c", 0.3776, 0.25, 0.9285]], "relaxed_in": "r²SCAN", "starting_structure": "a calculated one from the Alexandria database"}, "ground_state": {"method": "r²SCAN", "program": "dft", "energy_above_hull_meV_per_atom": 35, "magnetic_order": "none"}, "notes_on_the_results": {"notes": ["The free electrons' plasma energy is 2.36 eV (1.9 along a, 2.4 along b and 2.7 along c). The plasmon is given for light polarised along c, where the crystal conducts best. That polarisation's ε₁ first rises through zero at 1.07 eV, but with an ε₂ of 17 that is too damped to count as a plasmon. The lowest zero that is sharp, or has little loss, is the plasmon at 7.31 eV. By axis, the lowest plasmons are: none under 8 eV (a zero at 0.39 eV is too damped) along a, none under 8 eV (a zero at 0.58 eV is too damped) along b and 7.31 eV (a zero at 1.07 eV is too damped) along c.", "For light polarised along c, the ε₂ of the transitions between bands is already over 1 at 0.3 eV, the lowest energy that is looked at, so no onset is given. A clear window, in which it stays under 1 just above the plasmon, is looked for only where the plasmon lies under 5 eV.", "At 633 nm, by axis, ε is 1.1 + 12i along a, −5.8 + 16i along b and −4.0 + 12i along c. Depending on the polarisation, it reflects 44% along a, 58% along b and 53% along c, a contrast of 14 points.", "Between 0.5 and 5 eV, a small sphere of it in water absorbs with its most prominent peak at 4.42 eV, where its cross-section for each volume is 120 μm² per μm³ and ε is −2.4 + 2.6i for the polarisation that absorbs most. The sphere's plasmon needs ε₁ near −3.5 and a small ε₂.", "From 0.40 eV to 2.70 eV, ε₁ is negative for one polarisation and positive for another, and that is the widest of several such stretches. But to count as hyperbolic it has to be larger in size than ε₂ in both, and no such range is 0.05 eV wide. Within that stretch it comes nearest at 0.80 eV, where ε is 0.13 + 32i along a, 7.3 + 31i along b and −9.7 + 29i along c.", "The remaining notes are on the crystal's structure and ground state.", "Another structure of this formula, one from Alexandria in space group Cmcm, lies 8 meV per atom below the crystal."]}, "run_times": {"this_property": ["r²SCAN single point with independent-particle optics (16 atoms, 120 k-points, 60-point k-mesh for the optics, 307 bands, k·p interpolation between the k-points): 6.2 min on 4 vCPUs (Intel Xeon)."]}}